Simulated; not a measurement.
{"formula": "LiSr4Tl3", "space_group": "R-3m", "property": "orbital make-up of the electronic states", "method": {"name": "r²SCAN, with Löwdin's projections of the states", "program": "our DFT code", "known_error": "In our tests on 61 crystals, our DFT code and VASP agreed within 0.05 eV on a centre and 1 point on a share nine times in ten, but another choice of orbitals often changes a share by 10 to 60% of itself, and typically moves a centre by 0.1 eV, or by 0.3 for an early metal's d and 0.7 for a metal's p."}, "notes": ["Our DFT code projects the states on free atoms' orbitals, made orthogonal by Löwdin's method, and our own script averages over energy, so counts and shares are approximate.", "A shell's centre is the mean energy of the middle 80% of its filled states, over all its element's atoms, and its marks are the means around their 10% and 90% points. Its count includes its share of the bonds, so a formally empty shell has one too.", "Energies are from the Fermi level, and states are counted down to −17 eV. A shell may have gaps between its marks, so its centre is a mean and needn't be a level. Weight in a distant band can pull a mark far out, and the centre too.", "Densities of states are of both spins, and are converged to about 5%, except beside narrow peaks and in dips. Those at the Fermi level are averaged over about 0.1 eV, so beside a steep edge they take in its tail.", "The rest of the states lies in shells that aren't named, such as most elements' outer s, or in no orbital, as between the atoms. Most metals' empty p shells aren't projected on, so their neighbours' counts and shares take in part of that weight.", "The empty d shell of Sr is projected on for the shares, and not for the counts.", "The d shell of Sr is wide enough to take in part of the neighbours' states, so its weight at the Fermi level can be too high.", "These states are calculated without spin–orbit coupling, which would split Tl 6p."], "caution": "The crystal's structure or ground state is in some doubt; see the notes after the results.", "values": {"filled_shells": {"Tl 6s": {"electrons_per_atom": 1.7, "centre_eV": -6.44, "lower_mark_eV": -7.2, "upper_mark_eV": -4.4}, "Tl 6p": {"electrons_per_atom": 2.9, "centre_eV": -1.1, "lower_mark_eV": -2.4, "upper_mark_eV": -0.3}}, "states_at_the_fermi_level_per_eV_per_atom": 0.49, "mean_states_per_eV_per_atom_in_ranges_from_the_fermi_level": {"−1.5 to 0 eV": 0.69, "−0.3 to 0 eV": 0.58, "0 to 0.3 eV": 0.53, "0 to 1.5 eV": 0.52}, "shares_at_the_fermi_level_percent": {"Tl 6p": 48, "Sr 4d": 40, "Tl 6s": 1, "the rest": 10}, "states_at_the_fermi_level_per_eV_per_atom_of_its_element": {"Sr 4d": 0.4, "Tl 6s": 0.019, "Tl 6p": 0.63}}, "structure": {"cell": {"a": 5.775, "c": 28.351}, "sites": [["Li", "3a", 0, 0, 0], ["Sr", "6c", 0, 0, 0.1278], ["Sr", "6c", 0, 0, 0.3781], ["Tl", "3b", 0, 0, 0.5], ["Tl", "6c", 0, 0, 0.2548]], "relaxed_in": "r²SCAN", "starting_structure": "a calculated one from the Alexandria database"}, "ground_state": {"method": "r²SCAN", "program": "our DFT code", "energy_above_hull_meV_per_atom": 2, "magnetic_order": "ferrimagnetic"}, "notes_on_the_results": {"notes": ["Within 1.5 eV of the Fermi level the density of states, per eV and atom and averaged over about 0.1 eV, is highest (0.94) at −1.10 eV. It stays above half of that from −1.43 to +1.08 eV. Within 1.5 eV of the Fermi level it is lowest (0.36) at +1.25 eV.", "The remaining notes are on the crystal's structure and ground state.", "DFT often gives a metal weak moments that the real one lacks, so this one's may not be real.", "Spin–orbit coupling takes the ground state's density of states at the Fermi level from 0.49 to 0.60 per eV per atom."]}, "run_times": {"this_property": ["Our DFT code, r²SCAN single point with density of states, 4 runs (8 atoms, 7×7×7 k-mesh, 13×13×13 k-mesh for the density of states, spin-polarised): 31 s to 1.8 min each on 16 vCPUs, summing to 5.5 min.", "Of these, the runs added for the analysis of the shells (methods run: r²SCAN) used 35 vCPU-minutes.", "Of these, the runs added for the analysis of the Fermi level (methods run: r²SCAN) used 54 vCPU-minutes.", "A calculation may also rest on runs that weren't added for it."]}}